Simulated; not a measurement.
{"formula": "Ba2Pt4AgIn3", "space_group": "P-4m2", "property": "plasma frequency and Fermi velocity", "method": {"name": "r²SCAN", "program": "The DFT code and BoltzTraP2 26.3.1", "known_error": "In our tests on 28 metals, its plasma frequencies missed the measured ones by 13% in the median and were mostly too high, most of all in the magnets Fe and FeSn, at 1.7 and 2.6 times the measured."}, "notes": ["BoltzTraP2 interpolated the bands from 550 irreducible k-points. The sums over the Fermi surface are at 300 K, without spin–orbit coupling. The plasma frequency is Drude's, unscreened. All electrons are taken to have one mean free path λ, which isn't calculated. Correlations that make electrons heavier are left out."], "structure": {"cell": {"a": 4.727, "c": 10.798}, "sites": [["Ba", "2g", 0, 0.5, 0.2468], ["Pt", "1a", 0, 0, 0], ["Pt", "1b", 0.5, 0.5, 0], ["Pt", "2g", 0, 0.5, 0.6338], ["Ag", "1c", 0.5, 0.5, 0.5], ["In", "1d", 0, 0, 0.5], ["In", "2g", 0, 0.5, 0.881]], "relaxed_in": "r²SCAN", "starting_structure": "a calculated one from the Alexandria database"}, "values": {"plasma_frequency_eV": 4.14, "rms_fermi_velocity_1e5_m_per_s": 5.79, "resistivity_times_mean_free_path_1e-16_ohm_m2": 17.7, "lowest_plasma_frequency_eV": 2.85, "highest_plasma_frequency_eV": 4.65, "resistivity_times_mean_free_path_along_best_axis_1e-16_ohm_m2": 14.3, "resistivity_times_mean_free_path_along_worst_axis_1e-16_ohm_m2": 33.8}, "ground_state": {"method": "r²SCAN", "program": "dft", "energy_above_hull_meV_per_atom": 38, "magnetic_order": "none"}, "notes_on_the_results": {"notes": ["The plasma frequency is 4.65 eV in the ab plane and 2.85 along c, with a root mean square of 4.14. On their own k-mesh, these sums have 0.47 states per eV and atom at the Fermi level.", "The resistivity times λ is 14.3 × 10⁻¹⁶ Ω m² in the ab plane and 33.8 along c, with a harmonic mean of 17.7."]}, "run_times": {"this_property": ["r²SCAN single point with band energies (10 atoms, 196 k-points, bands at 40 k-points): 37 s on 4 vCPUs (AMD EPYC).", "r²SCAN single point with band energies, 6 runs (10 atoms, 196 k-points): from 20 s (bands at 93 k-points) to 45 s (bands at 550 k-points) on 16 vCPUs (AMD EPYC), summing to 3.5 min.", "BoltzTraP2, band interpolation and Boltzmann transport, 4 runs (10 atoms, 9 bands): from 5 s (40 irreducible k-points) to 7 s (550 irreducible k-points) on 4 vCPUs (AMD EPYC), summing to 23 s.", "Together these used 61 vCPU-minutes."]}}